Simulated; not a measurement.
{"formula": "Ba5Ag4In", "space_group": "P4/mmm", "property": "electric field gradients and quadrupole couplings", "method": {"name": "r²SCAN", "program": "dft", "known_error": "In our tests on 74 crystals, 83 quadrupole couplings of various elements lay typically 10% from the measured ones, and within 25% four times in five, though small ones can be far off."}, "notes": ["The gradients are for atoms at rest. Vzz is the tensor's principal value of largest size. A coupling is the size of eQVzz/h, for the isotope's tabulated quadrupole moment Q (Stone, IAEA, INDC(NDS)-0833, 2021). A site's number counts its element's sites in the structure's order.", "Spin–orbit coupling is left out, which can move the gradients at and beside In. In our tests it moved some heavy elements' by next to nothing, and Bi's in Bi₂Se₃ by over half."], "caution": "Some of these results are doubtful; see the notes after them.", "values": {"sites": {"Ba1": {"Vzz_1e21_V_per_m2": null}, "Ba2": {"Vzz_1e21_V_per_m2": 0.27, "asymmetry": 0.0, "isotope": "137Ba", "quadrupole_coupling_size_MHz": 1.52, "highest_NQR_line_MHz": 0.76}, "Ba3": {"Vzz_1e21_V_per_m2": -0.67, "asymmetry": 0.0, "isotope": "137Ba", "quadrupole_coupling_size_MHz": 3.81, "highest_NQR_line_MHz": 1.91}, "Ag1": {"Vzz_1e21_V_per_m2": 1.29, "asymmetry": 0.0}, "Ag2": {"Vzz_1e21_V_per_m2": -0.65, "asymmetry": 0.0}, "In": {"Vzz_1e21_V_per_m2": -9.81, "asymmetry": 0.0, "Vzz_axis": "along c", "isotope": "115In", "quadrupole_coupling_size_MHz": 183, "highest_NQR_line_MHz": 30.5}}}, "structure": {"cell": {"a": 4.098, "c": 20.78}, "sites": [["Ba", "1a", 0, 0, 0], ["Ba", "2g", 0, 0, 0.1953], ["Ba", "2g", 0, 0, 0.3929], ["Ag", "2h", 0.5, 0.5, 0.0975], ["Ag", "2h", 0.5, 0.5, 0.2922], ["In", "1d", 0.5, 0.5, 0.5]], "relaxed_in": "r²SCAN", "starting_structure": "a calculated one from the Alexandria database"}, "ground_state": {"method": "r²SCAN", "program": "dft", "energy_above_hull_meV_per_atom": 42, "magnetic_order": "none"}, "notes_on_the_results": {"notes": ["In 10²¹ V/m², Vzz comes out as −0.01 (asymmetry 0.00) at Ba1. That isn't given as a value, since it changes much with the k-points.", "At In, a coarser mesh of k-points changes the gradient by 7%.", "By Löwdin's projections, In's p orbital along the axis of Vzz holds 0.81 electrons, and the two across it 0.62 each on average. These counts move charge from anions to cations, so they compare only between sites with like neighbours, and to about 0.03 electron. In our tests an imbalance of under 0.2 electron followed the gradient poorly.", "At Ba2, Ba3, Ag1 and Ag2, a coarser mesh of k-points may change the gradient by up to a quarter, or by 0.04 × 10²¹ V/m² where it is small."]}, "run_times": {"this_property": ["r²SCAN single point with electric field gradients, 2 runs (10 atoms): 11 s (512 k-points) and 29 s (1,176 k-points) on 16 vCPUs (AMD EPYC).", "r²SCAN single point (10 atoms, 288 k-points): 48 s on 4 vCPUs (AMD EPYC).", "Together these used 14 vCPU-minutes."]}}